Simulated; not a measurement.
{"fragment": "H2O2", "formula": "H2O2", "face": "Cu(111)", "about": "Part of a network of reactions for the thermal atomic layer deposition of Cu on itself. The slab was cut from the crystal at rev-vdW-DF2's lattice (a = 3.608 Å), and is 6.2 Å thick, with its lowest 50% of atoms held. In rev-vdW-DF2's tests of this slab with Cl, CO and an adatom, a finer k-mesh than the energies' moved an energy of adsorption by up to 0.02 eV (1.4%), a wider cell (where the site was the same) by 0.03 eV (2.2%), and more held layers by 0.04 eV (3.0%), where the percentages are of those energies' mean size.", "method": "Plane-wave PAW DFT. rev-vdW-DF2 made the structures and vibrations, from starts that learned potentials proposed, and r²SCAN+rVV10, optB88-vdW and RPBE are single points on those structures. optB88-vdW is close kin to rev-vdW-DF2, so their agreement shows little, and RPBE has no dispersion, so it binds large fragments too weakly. A star marks what is adsorbed. Each fragment is alone in its cell on a clean face, where a film that grows is crowded and rough. Energies are electronic, with no zero-point energy unless they say so. The slab is Cu64, with its lowest 32 atoms held, in a cell of 0.90 nm² by 22.5 Å, with a dipole correction. Its k-mesh is 2×2 shifted for structures and 4×4 shifted for energies, which are extrapolated from a Gaussian smearing of 0.2 eV. Each energy had a search for lower electronic states. rev-vdW-DF2's also tested for a magnet, and the other methods have spin only where it found one. Free molecules and solids were relaxed in rev-vdW-DF2 too, in cells and meshes of their own, and each method has one cutoff for them and the slab. Atoms count as bonded within 1.22 times the sum of their covalent radii plus 0.1 Å, and hollows of different stacking aren't told apart. Wavenumbers are with the slab held still, so by the reduced mass the stretch of a bond to one of its atoms is too low, by up to about half where that atom is much the lighter.", "search": "The learned potential PET-MAD relaxed 40 starts, which were made by docking it at random sites. It then tried 16 changes to the lowest. Another learned potential relaxed 96 more starts. DFT relaxed 2 of the proposed structures.", "known_errors": ["Against 9 binding energies of H, O and small molecules on Ru, Rh and Ir, derived from measurements, the mean absolute error was 0.33 eV (29% of the mean size) in rev-vdW-DF2, 0.49 (43%) in r²SCAN+rVV10, 0.33 (29%) in optB88-vdW and 0.29 (25%) in RPBE. In rev-vdW-DF2, all of them were too strong. RPBE's error is mostly that of NH₃ and two alkanes, which it binds too weakly or not at all. In rev-vdW-DF2, 7 differences between them of over 0.2 eV (0.61 on average) were 25% off, and 100% had the right sign. So rev-vdW-DF2 missed our pass mark (0.2 eV and 25%, with differences under 50% off and 85% right in sign). Trends between faces are barely tested. No measured case had a halogen, a precursor or a large ligand, or was on Mo or a compound.", "A random 75 early fragments were searched again, about three times as hard and from another seed. In rev-vdW-DF2 that found a state over 0.1 eV lower (3% of a mean formation energy) in 6 of them, by at most 0.8 eV. The larger ones among them had had about 50 to 65 starts on PET-MAD, where later ones have 112."], "first_starts_that_became_something_else_on_PET-MAD": {"2 OH*": 12}, "adsorption_energy_eV": {"reaction": "H2O2(g) → H2O2*", "rev-vdW-DF2": -0.38, "r²SCAN+rVV10": -0.54, "optB88-vdW": -0.42, "RPBE": 0.07, "range": "0.61 eV, 173% of their mean size (0.16 eV without RPBE)", "signs": "differ, but only by RPBE's"}, "formation_energy_eV": {"reaction": "2 H2O(g) → H2O2* + H2(g)", "rev-vdW-DF2": 3.06, "r²SCAN+rVV10": 3.09, "optB88-vdW": 2.98, "RPBE": 3.56, "range": "0.58 eV, 18% of their mean size (0.11 eV without RPBE)", "signs": "agree"}, "desorption": {"about": "Whole, by detailed balance with an ideal gas, assuming that every collision sticks with no barrier, on 15 sites a nm². It may react sooner. The adsorbate's atoms vibrate harmonically on a rigid slab, with imaginary modes and those under 50 cm⁻¹ raised to that, which understates the entropy of what is loosely bound.", "°C": [200, 300, 400], "rev-vdW-DF2_zero_point_change_on_adsorbing_eV": 0.02, "free_energy_of_adsorption_at_10_Pa_eV": {"rev-vdW-DF2": [0.68, 0.9, 1.1], "r²SCAN+rVV10": [0.53, 0.74, 0.95], "optB88-vdW": [0.65, 0.86, 1.07]}, "log10_rate_constant_per_s": {"rev-vdW-DF2": [11.4, 12.0, 12.3], "r²SCAN+rVV10": [9.7, 10.6, 11.2], "optB88-vdW": [11.1, 11.7, 12.1], "range": [1.7, 1.4, 1.1]}, "unbound_at_this_structure_or_too_weakly_bound_for_a_rate_in": ["RPBE"]}, "in_rev-vdW-DF2": {"bonded": "O to 1 Cu", "bonds_to_the_slab_Å": {"O1–Cu(s)": [2.23]}, "own_bonds_Å": {"O1–H2": 0.98, "O1–O3": 1.48, "O3–H4": 0.99}, "bader_charge_e": -0.06, "bader_charges_e": {"O1": -0.6, "H2": 0.56, "O3": -0.53, "H4": 0.51}, "work_function_eV": {"clean": 5.02, "with_it": 5.09}, "d_band_centre_of_the_bonded_atoms_when_clean_eV": -2.44, "largest_move_of_a_slab_atom_Å": 0.08, "wavenumbers_cm-1": "45 53 68 119 183 263 465 794 1251 1358 3316 3525", "structure_Å": "O1 0.00 0.00 2.31; H2 -0.90 -0.31 2.54; O3 0.05 1.30 3.01; H4 -0.05 1.92 2.24; Cu(s) 0.03 0.08 0.08"}, "run_times": ["a search for a fragment's poses with the learned potential PET-MAD (68 atoms): 229 s on 16 vCPUs (AMD EPYC).", "relaxations with a learned potential, and not DFT (68 atoms): 13 s on one shared H100.", "rev-vdW-DF2 relaxation of a slab, 3 runs (64 to 68 atoms): 33 to 227 s each on 16 vCPUs (AMD EPYC).", "rev-vdW-DF2 single point on a slab, with a search for lower electronic states, 3 runs (64 to 68 atoms): 61 to 339 s each on 16 vCPUs (AMD EPYC, Intel Xeon).", "r²SCAN+rVV10 single point on a slab, with a search for lower electronic states, 2 runs (64 to 68 atoms): 156 to 218 s each on 16 vCPUs (AMD EPYC).", "optB88-vdW single point on a slab, with a search for lower electronic states, 2 runs (64 to 68 atoms): 51 to 91 s each on 16 vCPUs (AMD EPYC, Intel Xeon).", "RPBE single point on a slab, with a search for lower electronic states, 2 runs (64 to 68 atoms): 42 to 49 s each on 16 vCPUs (AMD EPYC).", "rev-vdW-DF2 force constants of an adsorbate by finite differences in the DFT code (68 atoms): 817 s on 16 vCPUs (Intel Xeon)."]}